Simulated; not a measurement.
{"formula": "CaBi2O4", "space_group": "C2/c", "property": "band gap", "method": {"name": "HSE06, without phonons or spin–orbit coupling, but for the values that name the coupling", "program": "dft", "known_error": "In our tests on 150 semiconductors to which it gave 1 to 4 eV, HSE06 missed the measured gap by 0.3 eV on average, and was up to about 1 eV too narrow in ionic ones."}, "notes": ["The change that spin–orbit coupling makes to the gap is from HSE06 made self-consistent with it.", "In our tests on 16 gaps under 4 eV, HSE06 with the coupling was 0.2 eV narrower than measured on average, and it can be 1 eV narrower in an ionic crystal.", "Coordinates of k are in the reciprocal axes of the conventional cell."], "caution": "The crystal's structure or ground state is in some doubt; see the notes after the results.", "values": {"band_gap_eV": 3.67, "gap_type": "indirect", "valence_top_at": "Γ", "conduction_bottom_at": "zone-boundary point k = (1, 0, 0)", "least_direct_gap_eV": 3.72, "least_direct_gap_at": "zone-boundary point k = (1, 0, 0)", "band_gap_with_spin_orbit_eV": 3.56, "least_direct_gap_with_spin_orbit_eV": 3.62}, "structure": {"cell": {"a": 16.814, "b": 11.64, "c": 12.342, "beta": 125.02}, "sites": [["Ca", "8f", 0.0469, 0.1007, 0.4188], ["Ca", "8f", 0.2066, 0.2129, 0.3365], ["Bi", "8f", 0.0624, 0.4065, 0.4395], ["Bi", "8f", 0.0844, 0.26, 0.9888], ["Bi", "8f", 0.1472, 0.0976, 0.7683], ["Bi", "8f", 0.1911, 0.4618, 0.7844], ["O", "8f", 0.004, 0.1069, 0.9242], ["O", "8f", 0.0597, 0.3657, 0.6054], ["O", "8f", 0.0644, 0.2834, 0.1392], ["O", "8f", 0.1019, 0.062, 0.2844], ["O", "8f", 0.1452, 0.2722, 0.4532], ["O", "8f", 0.1873, 0.0826, 0.6356], ["O", "8f", 0.2002, 0.4899, 0.6216], ["O", "8f", 0.2239, 0.1844, 0.1595]], "relaxed_in": "r²SCAN", "starting_structure": "a calculated one from the Materials Project"}, "ground_state": {"method": "r²SCAN", "program": "dft", "energy_above_hull_meV_per_atom": 0, "band_gap_eV": 3.03, "band_gap_with_spin_orbit_eV": 2.91, "magnetic_order": "none"}, "notes_on_the_results": {"notes": ["The remaining notes are on the crystal's structure and ground state.", "Learned potentials relaxed some other structures of this formula and put them higher, and DFT didn't calculate them, so one may still be lower.", "The ground state's band edges weren't searched for again with spin–orbit coupling, so its gap with that may be too wide."]}, "run_times": {"this_property": ["HSE06 single point with band energies (56 atoms, 9 k-points, bands at 1 k-point): 51 s on 32 vCPUs (AMD EPYC).", "HSE06 single point (56 atoms, 4 k-points): 23 s on 32 vCPUs (AMD EPYC).", "HSE06+SOC single point (56 atoms, 4 k-points): 2.8 min on 32 vCPUs (AMD EPYC).", "Together these used 2.1 vCPU-hours."]}}